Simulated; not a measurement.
{"formula": "CsCrBr3", "space_group": "C2/c", "property": "orbital make-up of the electronic states", "method": {"name": "r²SCAN+U+rVV10 (U = 1 eV on Cr), with Löwdin's projections of the states", "program": "our DFT code", "known_error": "In our tests on eleven compounds of Cr to Ni, VASP's U, which acts on other orbitals than our DFT code's, gave the d states 1 to 9 points more of the valence edge, in one made the lowest empty state another band's, and moved the d states' centre up by up to 0.4 eV and the anion's p down by up to 0.6 in the five where those were compared, while another choice of orbitals often changes a share by 10 to 60% of itself."}, "notes": ["Our DFT code projects the states on free atoms' orbitals, made orthogonal by Löwdin's method, and our own script averages over energy, so counts and shares are approximate.", "A shell's centre is the mean energy of the middle 80% of its filled states, over all its element's atoms, and its marks are the means around their 10% and 90% points. Its count includes its share of the bonds, so a formally empty shell has one too.", "Energies are from the valence-band top, and states are counted down to −17 eV. A shell may have gaps between its marks, so its centre is a mean and needn't be a level. Weight in a distant band can pull a mark far out, and the centre too.", "The U lowers the filled states of the shell that it acts on and raises the empty ones, so these figures depend on its size.", "The shares of the highest filled and the lowest empty state are means over any states that are degenerate with them. Those within 0.3 eV can differ, since a flatter band nearby can outweigh that state.", "The rest of the states lies in shells that aren't named, such as most elements' outer s, or in no orbital, as between the atoms. Most metals' empty p shells aren't projected on, so their neighbours' counts and shares take in part of that weight.", "The empty d shell of Cs isn't projected on, so the other atoms' shares take in part of that weight.", "These states are calculated without spin–orbit coupling, which would split Br 4p and Cs 5p.", "The remaining notes are on the crystal's structure and ground state.", "In our tests on five chlorides and bromides, the gap in r²SCAN with a U was up to 1.5 eV too narrow.", "r²SCAN+U+rVV10 can choose the wrong magnetic order, or give one to a crystal that really has none.", "With a U, an order of the d orbitals can distort a crystal far more than it really does."], "caution": "The crystal's structure or ground state is in some doubt; see the notes after the results.", "structure": {"cell": {"a": 7.595, "b": 12.89, "c": 6.448, "beta": 92.05}, "sites": [["Cs", "4e", 0, 0.3364, 0.25], ["Cr", "4a", 0, 0, 0], ["Br", "4e", 0, 0.8428, 0.25], ["Br", "8f", 0.2474, 0.0852, 0.2187]], "relaxed_in": "r²SCAN+U+rVV10 (U = 1 eV on Cr)", "starting_structure": "a measured one from the Crystallography Open Database"}, "values": {"filled_shells": {"Cs 5p": {"electrons_per_atom": 6.0, "centre_eV": -8.26, "lower_mark_eV": -8.3, "upper_mark_eV": -8.2}, "Cr 3d": {"electrons_per_atom": 4.7, "centre_eV": -2.06, "lower_mark_eV": -4.2, "upper_mark_eV": -0.4}, "Br 4p": {"electrons_per_atom": 5.6, "centre_eV": -3.14, "lower_mark_eV": -4.6, "upper_mark_eV": -1.8}}, "shares_within_0.3_eV_of_the_valence_band_top_percent": {"Cr 3d": 62, "Br 4p": 34, "the rest": 4}, "shares_within_0.3_eV_of_the_conduction_band_bottom_percent": {"Cr 3d": 68, "Br 4p": 27, "the rest": 5}, "shares_of_the_highest_filled_state_percent": {"Cr 3d": 60, "Br 4p": 36, "the rest": 3}, "shares_of_the_lowest_empty_state_percent": {"Cr 3d": 69, "Br 4p": 24, "the rest": 7}}, "ground_state": {"method": "r²SCAN+U+rVV10", "program": "our DFT code", "energy_above_hull_meV_per_atom": 0, "magnetic_order": "antiferromagnetic"}, "notes_on_the_results": {"notes": ["The highest energy at which Cs 5p holds most of the states is −8.13 eV, and the next band begins 2.65 eV above that.", "The remaining notes are on the crystal's structure and ground state.", "The crystal's relaxation began in space group P6_3mc with 10 atoms in the primitive cell, and didn't keep that symmetry.", "The electrons with a U may settle in several states, and this is the lowest that a search found in this cell."]}, "run_times": {"this_property": ["Our DFT code, r²SCAN+U+rVV10 single point with density of states (10 atoms, 4×4×4 k-mesh, 9×9×9 k-mesh for the density of states, spin-polarised): 2.5 min on 16 vCPUs (AMD EPYC)."]}}